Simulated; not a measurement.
{"formula": "MnCoAl2", "space_group": "P4/mmm", "property": "electric field gradients and quadrupole couplings", "method": {"name": "r²SCAN", "program": "dft", "known_error": "In our tests on 74 crystals, none a known magnet or with a U, 83 quadrupole couplings lay typically 10% from the measured ones, but small ones can be far off, and in four salts with nearly degenerate d orbitals Fe's Mössbauer splittings were mostly 1.6 to 3 times too large."}, "notes": ["The gradients are for atoms at rest. Vzz is the tensor's principal value of largest size. A coupling is the size of eQVzz/h, for the isotope's tabulated quadrupole moment Q (Stone, IAEA, INDC(NDS)-0833, 2021).", "The gradients are those of the magnetic state, whose order, uneven filling of the orbitals or slight distortion can give a site a gradient or an asymmetry that the structure's symmetry forbids. Where it makes a site's atoms differ, the largest is given. An NQR line leaves out the hyperfine field of that order, which would split it.", "The remaining notes are on the crystal's structure and ground state.", "r²SCAN puts the magnetic metals Cr, Fe and Co too low in energy beside many of their compounds, so one that has been made can seem unstable, most of all where that element is among its competing phases.", "r²SCAN can give a metal moments that are too large, or that the real one lacks, and can choose the wrong order."], "caution": "Some of these results are doubtful; see the notes after them.", "structure": {"cell": {"a": 4.021, "c": 3.092}, "sites": [["Mn", "1a", 0, 0, 0], ["Co", "1c", 0.5, 0.5, 0], ["Al", "2e", 0, 0.5, 0.5]], "relaxed_in": "r²SCAN", "starting_structure": "a calculated one from the Alexandria database"}, "values": {"sites": {"Mn": {"Vzz_1e21_V_per_m2": -0.8, "asymmetry": 0.0, "isotope": "55Mn", "quadrupole_coupling_size_MHz": 6.41, "highest_NQR_line_MHz": 1.92}, "Co": {"Vzz_1e21_V_per_m2": 3.49, "asymmetry": 0.0, "isotope": "59Co", "quadrupole_coupling_size_MHz": 35.5, "highest_NQR_line_MHz": 7.6}, "Al": {"Vzz_1e21_V_per_m2": 0.46, "asymmetry": 0.58, "Vzz_axis": "at right angles to c", "isotope": "27Al", "quadrupole_coupling_size_MHz": 1.62, "highest_NQR_line_MHz": 0.459}}}, "ground_state": {"method": "r²SCAN", "program": "dft", "energy_above_hull_meV_per_atom": 58, "magnetic_order": "ferrimagnetic"}, "notes_on_the_results": {"notes": ["By Löwdin's projections, Al's p orbital along the axis of Vzz holds 0.80 electrons, and the two across it 0.84 each on average. These counts move charge from anions to cations, so they compare only between sites with like neighbours, and to about 0.03 electron. In our tests an imbalance of under 0.2 electron followed the gradient poorly.", "At Mn and Co, a coarser mesh of k-points may change the gradient by up to a quarter, or by 0.04 × 10²¹ V/m² where it is small.", "The remaining notes are on the crystal's structure and ground state.", "Another structure of this formula, one from the Materials Project in space group P4/mmm too but with its atoms arranged differently, lies 37 meV per atom below the crystal."]}, "run_times": {"this_property": ["r²SCAN single point with electric field gradients, 2 runs (4 atoms, spin-polarised): 23 s (7,650 k-points) and 44 s (19,600 k-points) on 16 vCPUs (AMD EPYC).", "r²SCAN single point (4 atoms, 4,032 k-points, spin-polarised): 34 s on 4 vCPUs (AMD EPYC).", "Together these used 20 vCPU-minutes."]}}